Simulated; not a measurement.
{"formula": "SrCu2(SeO3)2Cl2", "space_group": "P2_1", "property": "electric field gradients and quadrupole couplings", "method": {"name": "r²SCAN+U (U = 3 eV on Cu)", "program": "dft", "known_error": "In our tests on 74 crystals, none a known magnet or with a U, 83 quadrupole couplings lay typically 10% from the measured ones, but small ones can be far off, and in four salts with nearly degenerate d orbitals Fe's Mössbauer splittings were mostly 1.6 to 3 times too large."}, "notes": ["The gradients are for atoms at rest. Vzz is the tensor's principal value of largest size. A coupling is the size of eQVzz/h, for the isotope's tabulated quadrupole moment Q (Stone, IAEA, INDC(NDS)-0833, 2021). A site's number counts its element's sites in the structure's order.", "The gradients are those of the magnetic state, whose order, uneven filling of the orbitals or slight distortion can give a site a gradient or an asymmetry that the structure's symmetry forbids. Where it makes a site's atoms differ, the largest is given. An NQR line leaves out the hyperfine field of that order, which would split it.", "The remaining notes are on the crystal's structure and ground state.", "In our tests on ten oxides and oxychlorides of divalent Cu, the gap in r²SCAN with a U missed measured ones by 0.4 eV on average, and was from 1.0 too narrow to 0.4 too wide.", "r²SCAN+U can choose the wrong magnetic order, or give one to a crystal that really has none."], "caution": "The crystal's structure or ground state is in some doubt; see the notes after the results.", "structure": {"cell": {"a": 7.183, "b": 7.228, "c": 8.071, "beta": 96.02}, "sites": [["Sr", "2a", 0.1261, 0, 0.0699], ["Cu", "2a", 0.3019, 0.9877, 0.5901], ["Cu", "2a", 0.3636, 0.5038, 0.0993], ["Se", "2a", 0.1278, 0.653, 0.3826], ["Se", "2a", 0.3549, 0.3593, 0.7874], ["Cl", "2a", 0.122, 0.7522, 0.7826], ["Cl", "2a", 0.4435, 0.288, 0.3724], ["O", "2a", 0.106, 0.1757, 0.614], ["O", "2a", 0.1425, 0.6244, 0.1708], ["O", "2a", 0.1887, 0.8833, 0.3842], ["O", "2a", 0.2083, 0.3357, 0.9454], ["O", "2a", 0.4385, 0.1365, 0.7669], ["O", "2a", 0.4687, 0.9414, 0.0725]], "relaxed_in": "r²SCAN+U (U = 3 eV on Cu)", "starting_structure": "a calculated one from the Materials Project"}, "values": {"sites": {"Sr": {"Vzz_1e21_V_per_m2": -4.57, "asymmetry": 0.29, "isotope": "87Sr", "quadrupole_coupling_size_MHz": 33.7, "highest_NQR_line_MHz": 5.58}, "Cu1": {"Vzz_1e21_V_per_m2": -15.7, "asymmetry": 0.17, "Vzz_axis": "at 81° to its shortest bond (to O)", "isotope": "63Cu", "quadrupole_coupling_size_MHz": 83.7, "highest_NQR_line_MHz": 42.1}, "Cu2": {"Vzz_1e21_V_per_m2": -15.1, "asymmetry": 0.32, "Vzz_axis": "at 85° to its shortest bond (to O)", "isotope": "63Cu", "quadrupole_coupling_size_MHz": 80.5, "highest_NQR_line_MHz": 41.0}, "Se1": {"Vzz_1e21_V_per_m2": -35.0, "asymmetry": 0.12}, "Se2": {"Vzz_1e21_V_per_m2": -36.6, "asymmetry": 0.04}, "Cl1": {"Vzz_1e21_V_per_m2": -3.05, "asymmetry": 0.79, "isotope": "35Cl", "quadrupole_coupling_size_MHz": 6.02, "highest_NQR_line_MHz": 3.31}, "Cl2": {"Vzz_1e21_V_per_m2": 10.0, "asymmetry": 0.71, "isotope": "35Cl", "quadrupole_coupling_size_MHz": 19.8, "highest_NQR_line_MHz": 10.7}, "O1": {"Vzz_1e21_V_per_m2": 14.3, "asymmetry": 0.38, "isotope": "17O", "quadrupole_coupling_size_MHz": 8.84, "highest_NQR_line_MHz": 2.58}, "O2": {"Vzz_1e21_V_per_m2": 13.2, "asymmetry": 0.51, "isotope": "17O", "quadrupole_coupling_size_MHz": 8.18, "highest_NQR_line_MHz": 2.35}, "O3": {"Vzz_1e21_V_per_m2": 13.5, "asymmetry": 0.6, "isotope": "17O", "quadrupole_coupling_size_MHz": 8.34, "highest_NQR_line_MHz": 2.36}, "O4": {"Vzz_1e21_V_per_m2": 13.0, "asymmetry": 0.5, "isotope": "17O", "quadrupole_coupling_size_MHz": 8.05, "highest_NQR_line_MHz": 2.31}, "O5": {"Vzz_1e21_V_per_m2": 13.1, "asymmetry": 0.7, "isotope": "17O", "quadrupole_coupling_size_MHz": 8.11, "highest_NQR_line_MHz": 2.25}, "O6": {"Vzz_1e21_V_per_m2": 12.8, "asymmetry": 0.64, "isotope": "17O", "quadrupole_coupling_size_MHz": 7.9, "highest_NQR_line_MHz": 2.22}}}, "ground_state": {"method": "r²SCAN+U", "program": "dft", "energy_above_hull_meV_per_atom": 0, "magnetic_order": "ferrimagnetic"}, "notes_on_the_results": {"notes": ["By Löwdin's projections, Cu1's d orbitals hold 9.28 electrons, and dxy + dx²−y² − (dxz + dyz)/2 − dz² is −0.65, with z along the axis of Vzz; Cu2's d orbitals hold 9.27 electrons, and dxy + dx²−y² − (dxz + dyz)/2 − dz² is −0.65, with z along the axis of Vzz. These counts move charge from anions to cations, so they compare only between sites with like neighbours, and to about 0.03 electron. A positive imbalance makes Vzz more positive, but uneven p orbitals, which aren't counted, often outweigh it.", "The remaining notes are on the crystal's structure and ground state.", "Its opposed Cu moments are equal, as in an antiferromagnet, and it counts as ferrimagnetic only because no symmetry relates their sites.", "The electrons with a U may settle in several states, and this is the lowest that a search found in this cell."]}, "run_times": {"this_property": ["r²SCAN+U single point with electric field gradients (26 atoms, 120 k-points, spin-polarised): 2.1 min on 16 vCPUs (AMD EPYC).", "r²SCAN+U single point (26 atoms, 120 k-points, spin-polarised): 2.4 min on 16 vCPUs (AMD EPYC).", "Together these used 73 vCPU-minutes."]}}